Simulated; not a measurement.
{"material": "Bi(0001) on W-ended WC(0001) (tungsten carbide structure)", "family": "metal films on conducting carbides and nitrides", "design": {"metal": "Bi(0001)", "substrate": "WC(0001):W"}, "interface": "Bi(0001) on W-ended WC(0001) (tungsten carbide structure)", "metal_structure": "α-arsenic", "model": "A clean film on a clean face, at 0 K. It is strained to a common cell with at least six of its atoms to a layer, and never to a smaller one or a multiple of that, even where the two lattices match, so it usually meets the face at many different sites. The work of adhesion is the work to part them, or twice the metal's surface energy if that is less. The contact angle follows from it by the Young–Dupré equation.", "method": "r²SCAN+rVV10 with PAW at 450 eV, in the DFT code. The learned potential PET-MAD searched for the face's reconstruction and the film's placing, and DFT relaxed the lowest that it found, with the ceramic's lower half held and the film's outer layers rigid. There is no dipole correction. The metal's surface energy is for the film's own strain, by r²SCAN+rVV10, with its own PAW datasets and a smooth cutoff centred on 330 eV. The crystal was strained in the plane as the film is, and its planes' spacing was relaxed. A slab of eight such planes, with one cell in the plane and so no room to reconstruct, was relaxed, and counted from that crystal. With no strain that method gives 0.31 J/m², against 0.31 at 450 eV in the DFT code. Each material's crystal, the ceramic's surface energy and an insulator's band edges were calculated once beforehand, and aren't among this design's timed runs. The crystals and edges are from the DFT code, and a surface energy whose method isn't given above is from the DFT code.", "check_against_measurements": {"summary": "The work of adhesion was compared with published wetting, mostly read at second hand (Samsonov 1980, Xiao 1996, Nicholas 1998, Frage 2002, and others). Nearly all is of liquid drops, whose works were divided by 0.78, the median ratio of the liquids' measured tensions to the calculated surface energies. Only six pairs on these crystals were scored, too few for a verdict. Changes between Ag, Cu, Co and Ni on TiN were 0.89 J/m² off, against 1.68 for predicting none. The one change of substrate was 2.7 J/m² off, against a single doubtful angle for Co on ZrN, so the least change is supported only for a change of metal. On TiN and TiC, Ag, Cu, Co and Sn came out 0.5 to 1.2 J/m² too high. Pairs that reacted in the laboratory or were disputed were left out, though some are allowed here, such as Co on TiC. The angle was not scored, and the height is unchecked. Those six are all on the rock salt structure. Two that were found later, Cu on Mo₂C and Ag on Ti₂SnC, were missed by 0.1 and 0.2 J/m². The second was calculated to wet fully, so its value is just twice silver's surface energy. The other structures are unchecked, as are films of Sb, Bi and compounds.", "properties": {"work of adhesion": {"bar": "missed, with an error in a change of 1.30 J/m² where at most 0.45 was allowed, on 4 independent changes where 8 were needed", "least_change_taken_as_resolved": "1.5 J/m²"}}}, "warnings": ["There is no spin–orbit coupling, which weakens the bonds of metallic bismuth, and lowers the conduction edge of a compound of lead or bismuth."], "caution": "Some of these results are doubtful; see the notes after them.", "work_of_adhesion_J_per_m2": 0.54, "work_to_part_J_per_m2": 1.46, "work_to_part_before_sides_relax_J_per_m2": 1.53, "work_to_part_by_PET_MAD_J_per_m2": 1.27, "given_back_as_sides_relax_J_per_m2": {"film": 0.06, "ceramic": 0.01}, "contact_angle_degrees": 0, "metal_surface_energy_J_per_m2": 0.27, "ceramic_surface_energy_mean_of_both_faces_J_per_m2": 5.39, "first_layer_above_highest_ceramic_atom_angstrom": 2.64, "first_layer_to_nearest_ceramic_atom": {"Bi–W": {"least_angstrom": 2.79, "mean_angstrom": 2.86, "film_atoms": 7, "film_atoms_near_the_least": 7, "near_means_within_angstrom": 0.35}, "Bi–C": {"least_angstrom": 3.92, "mean_angstrom": 4.14, "film_atoms": 7, "film_atoms_near_the_least": 6, "near_means_within_angstrom": 0.35}}, "in_the_top_angstrom_of_a_cell_of_the_bare_face": "1 W", "area_angstrom2": 117.1, "film_principal_strains": [-0.0279, -0.0279], "angle_as_laid_between_film_shortest_in_plane_bond_and_face_shortest_repeat_degrees": 19.1, "k_mesh": [3, 3, 1], "crystals": ["Bi is indexed in R-3m, with a = 4.521 Å, c = 12.034 Å, as DFT relaxed it. It started from the Crystallography Open Database's entry 9009658, which PET-MAD relaxed first."], "structure_relaxed_by_PET_MAD": {"cell_angstrom": [[11.627, 0.0, 0.0], [5.813, 10.069, 0.0], [0.0, 0.0, 30.388]], "elements": ["W", "W", "W", "W", "W", "W", "W", "W", "W", "W", "W", "W", "W", "W", "W", "W", "C", "C", "C", "C", "C", "C", "C", "C", "C", "C", "C", "C", "C", "C", "C", "C", "W", "W", "W", "W", "W", "W", "W", "W", "W", "W", "W", "W", "W", "W", "W", "W", "C", "C", "C", "C", "C", "C", "C", "C", "C", "C", "C", "C", "C", "C", "C", "C", "W", "W", "W", "W", "W", "W", "W", "W", "W", "W", "W", "W", "W", "W", "W", "W", "C", "C", "C", "C", "C", "C", "C", "C", "C", "C", "C", "C", "C", "C", "C", "C", "Bi", "Bi", "Bi", "Bi", "Bi", "Bi", "Bi", "Bi", "Bi", "Bi", "Bi", "Bi", "Bi", "Bi", "Bi", "Bi", "Bi", "Bi", "Bi", "Bi", "Bi", "Bi", "Bi", "Bi", "Bi", "Bi", "Bi", "Bi", "Bi", "Bi", "Bi", "Bi", "Bi", "Bi", "Bi", "Bi", "Bi", "Bi", "Bi", "Bi", "Bi", "Bi"], "positions_angstrom": [[11.624, -0.002, 12.29], [13.087, 2.514, 12.273], [14.539, 5.022, 12.271], [15.985, 7.544, 12.296], [2.911, -0.007, 12.293], [4.342, 2.514, 12.281], [5.822, 5.041, 12.289], [7.268, 7.554, 12.268], [5.822, 0.01, 12.283], [7.281, 2.504, 12.289], [8.706, 5.038, 12.271], [10.17, 7.534, 12.278], [8.723, 0.0, 12.269], [10.176, 2.515, 12.296], [11.634, 5.032, 12.287], [13.082, 7.56, 12.289], [5.803, 8.394, 10.911], [1.45, 0.829, 10.911], [2.904, 3.354, 10.894], [4.366, 5.879, 10.911], [8.723, 8.392, 10.907], [4.352, 0.832, 10.912], [5.814, 3.356, 10.924], [7.261, 5.873, 10.898], [11.626, 8.395, 10.916], [7.267, 0.842, 10.898], [8.728, 3.347, 10.912], [10.176, 5.866, 10.909], [14.533, 8.383, 10.907], [10.184, 0.841, 10.907], [11.621, 3.359, 10.912], [13.082, 5.876, 10.914], [-0.0, 0.0, 9.47], [1.452, 2.516, 9.467], [2.907, 5.036, 9.466], [4.359, 7.552, 9.469], [2.905, -0.001, 9.469], [4.36, 2.517, 9.469], [5.814, 5.034, 9.47], [7.265, 7.553, 9.466], [5.812, 0.0, 9.468], [7.266, 2.517, 9.47], [8.72, 5.032, 9.466], [10.175, 7.552, 9.468], [8.721, -0.0, 9.466], [10.175, 2.517, 9.469], [11.626, 5.035, 9.47], [13.08, 7.551, 9.47], [5.813, 8.391, 8.089], [1.453, 0.839, 8.089], [2.907, 3.356, 8.089], [4.36, 5.874, 8.089], [8.72, 8.391, 8.089], [4.36, 0.839, 8.089], [5.813, 3.356, 8.089], [7.267, 5.874, 8.089], [11.627, 8.391, 8.089], [7.267, 0.839, 8.089], [8.72, 3.356, 8.089], [10.173, 5.874, 8.089], [14.534, 8.391, 8.089], [10.173, 0.839, 8.089], [11.627, 3.356, 8.089], [13.08, 5.874, 8.089], [11.624, 0.001, 6.59], [13.077, 2.518, 6.59], [14.53, 5.036, 6.59], [15.984, 7.553, 6.59], [2.904, 0.001, 6.59], [4.357, 2.518, 6.59], [5.81, 5.036, 6.59], [7.264, 7.553, 6.59], [5.81, 0.001, 6.59], [7.264, 2.518, 6.59], [8.717, 5.036, 6.59], [10.17, 7.553, 6.59], [8.717, 0.001, 6.59], [10.17, 2.518, 6.59], [11.624, 5.036, 6.59], [13.077, 7.553, 6.59], [5.807, 8.392, 5.5], [1.447, 0.84, 5.5], [2.9, 3.357, 5.5], [4.353, 5.874, 5.5], [8.714, 8.392, 5.5], [4.353, 0.84, 5.5], [5.807, 3.357, 5.5], [7.26, 5.874, 5.5], [11.62, 8.392, 5.5], [7.26, 0.84, 5.5], [8.714, 3.357, 5.5], [10.167, 5.874, 5.5], [14.527, 8.392, 5.5], [10.167, 0.84, 5.5], [11.62, 3.357, 5.5], [13.074, 5.874, 5.5], [19.026, 11.788, 14.979], [23.13, 13.203, 14.833], [23.91, 17.486, 14.969], [27.32, 14.709, 14.862], [28.1, 18.982, 14.848], [31.403, 16.137, 14.884], [26.427, 10.418, 15.028], [25.632, 19.492, 16.69], [23.938, 10.798, 16.799], [24.732, 15.11, 16.767], [28.093, 12.317, 16.664], [28.962, 16.574, 16.753], [20.645, 13.718, 16.867], [33.095, 18.024, 16.673], [17.304, 9.881, 19.264], [21.457, 11.32, 19.264], [22.287, 15.635, 19.264], [25.609, 12.758, 19.264], [26.44, 17.073, 19.264], [29.762, 14.196, 19.264], [30.592, 18.512, 19.264], [18.965, 11.799, 20.876], [23.118, 13.238, 20.876], [23.948, 17.553, 20.876], [27.27, 14.676, 20.876], [28.101, 18.991, 20.876], [31.423, 16.114, 20.876], [26.44, 10.361, 20.876], [25.609, 19.471, 23.275], [23.948, 10.84, 23.275], [24.779, 15.156, 23.275], [28.101, 12.279, 23.275], [28.931, 16.594, 23.275], [20.626, 13.717, 23.275], [33.084, 18.032, 23.275], [17.304, 9.881, 24.888], [21.457, 11.32, 24.888], [22.287, 15.635, 24.888], [25.609, 12.758, 24.888], [26.44, 17.073, 24.888], [29.762, 14.196, 24.888], [30.592, 18.512, 24.888]]}, "structure_relaxed_by_DFT": {"cell_angstrom": [[11.627, 0.0, 0.0], [5.813, 10.069, 0.0], [0.0, 0.0, 30.388]], "elements": ["W", "W", "W", "W", "W", "W", "W", "W", "W", "W", "W", "W", "W", "W", "W", "W", "C", "C", "C", "C", "C", "C", "C", "C", "C", "C", "C", "C", "C", "C", "C", "C", "W", "W", "W", "W", "W", "W", "W", "W", "W", "W", "W", "W", "W", "W", "W", "W", "C", "C", "C", "C", "C", "C", "C", "C", "C", "C", "C", "C", "C", "C", "C", "C", "W", "W", "W", "W", "W", "W", "W", "W", "W", "W", "W", "W", "W", "W", "W", "W", "C", "C", "C", "C", "C", "C", "C", "C", "C", "C", "C", "C", "C", "C", "C", "C", "Bi", "Bi", "Bi", "Bi", "Bi", "Bi", "Bi", "Bi", "Bi", "Bi", "Bi", "Bi", "Bi", "Bi", "Bi", "Bi", "Bi", "Bi", "Bi", "Bi", "Bi", "Bi", "Bi", "Bi", "Bi", "Bi", "Bi", "Bi", "Bi", "Bi", "Bi", "Bi", "Bi", "Bi", "Bi", "Bi", "Bi", "Bi", "Bi", "Bi", "Bi", "Bi"], "positions_angstrom": [[11.626, 0.0, 12.259], [13.079, 2.515, 12.27], [14.544, 5.015, 12.271], [15.979, 7.556, 12.28], [2.902, -0.009, 12.281], [4.339, 2.517, 12.277], [5.816, 5.046, 12.279], [7.264, 7.561, 12.267], [5.823, 0.022, 12.277], [7.282, 2.514, 12.273], [8.7, 5.032, 12.267], [10.176, 7.542, 12.267], [8.726, 0.005, 12.268], [10.182, 2.515, 12.279], [11.63, 5.04, 12.274], [13.076, 7.562, 12.268], [5.801, 8.391, 10.922], [1.457, 0.832, 10.922], [2.905, 3.354, 10.907], [4.362, 5.882, 10.926], [8.726, 8.394, 10.919], [4.356, 0.834, 10.929], [5.812, 3.358, 10.936], [7.262, 5.876, 10.913], [11.626, 8.403, 10.926], [7.267, 0.843, 10.914], [8.73, 3.352, 10.923], [10.171, 5.867, 10.921], [14.534, 8.384, 10.922], [10.18, 0.847, 10.919], [11.621, 3.362, 10.924], [13.085, 5.874, 10.928], [-0.001, -0.0, 9.463], [1.453, 2.517, 9.461], [2.907, 5.035, 9.464], [4.358, 7.552, 9.466], [2.907, -0.001, 9.467], [4.359, 2.517, 9.466], [5.813, 5.035, 9.468], [7.266, 7.552, 9.461], [5.813, 0.002, 9.466], [7.267, 2.518, 9.467], [8.719, 5.034, 9.463], [10.174, 7.552, 9.464], [8.72, 0.001, 9.461], [10.174, 2.519, 9.465], [11.626, 5.035, 9.467], [13.08, 7.552, 9.466], [5.813, 8.391, 8.089], [1.453, 0.839, 8.089], [2.907, 3.356, 8.089], [4.36, 5.874, 8.089], [8.72, 8.391, 8.089], [4.36, 0.839, 8.089], [5.813, 3.356, 8.089], [7.267, 5.874, 8.089], [11.627, 8.391, 8.089], [7.267, 0.839, 8.089], [8.72, 3.356, 8.089], [10.173, 5.874, 8.089], [14.534, 8.391, 8.089], [10.173, 0.839, 8.089], [11.627, 3.356, 8.089], [13.08, 5.874, 8.089], [11.624, 0.001, 6.59], [13.077, 2.518, 6.59], [14.53, 5.036, 6.59], [15.984, 7.553, 6.59], [2.904, 0.001, 6.59], [4.357, 2.518, 6.59], [5.81, 5.036, 6.59], [7.264, 7.553, 6.59], [5.81, 0.001, 6.59], [7.264, 2.518, 6.59], [8.717, 5.036, 6.59], [10.17, 7.553, 6.59], [8.717, 0.001, 6.59], [10.17, 2.518, 6.59], [11.624, 5.036, 6.59], [13.077, 7.553, 6.59], [5.807, 8.392, 5.5], [1.447, 0.84, 5.5], [2.9, 3.357, 5.5], [4.353, 5.874, 5.5], [8.714, 8.392, 5.5], [4.353, 0.84, 5.5], [5.807, 3.357, 5.5], [7.26, 5.874, 5.5], [11.62, 8.392, 5.5], [7.26, 0.84, 5.5], [8.714, 3.357, 5.5], [10.167, 5.874, 5.5], [14.527, 8.392, 5.5], [10.167, 0.84, 5.5], [11.62, 3.357, 5.5], [13.074, 5.874, 5.5], [18.928, 11.875, 14.998], [23.104, 13.165, 14.843], [23.98, 17.492, 14.973], [27.276, 14.637, 14.858], [27.972, 18.935, 14.835], [31.452, 16.17, 14.869], [26.395, 10.303, 15.044], [25.567, 19.577, 16.661], [23.847, 10.689, 16.646], [24.736, 15.073, 16.695], [27.995, 12.274, 16.649], [28.953, 16.528, 16.62], [20.628, 13.765, 16.772], [33.169, 17.99, 16.659], [17.303, 9.87, 19.139], [21.455, 11.308, 19.139], [22.286, 15.624, 19.139], [25.608, 12.747, 19.139], [26.438, 17.062, 19.139], [29.76, 14.185, 19.139], [30.591, 18.501, 19.139], [18.964, 11.788, 20.752], [23.116, 13.226, 20.752], [23.947, 17.542, 20.752], [27.269, 14.665, 20.752], [28.099, 18.98, 20.752], [31.421, 16.103, 20.752], [26.438, 10.35, 20.752], [25.608, 19.46, 23.15], [23.947, 10.829, 23.15], [24.777, 15.144, 23.15], [28.099, 12.267, 23.15], [28.93, 16.583, 23.15], [20.625, 13.706, 23.15], [33.082, 18.021, 23.15], [17.303, 9.87, 24.763], [21.455, 11.308, 24.763], [22.286, 15.624, 24.763], [25.608, 12.747, 24.763], [26.438, 17.062, 24.763], [29.76, 14.185, 24.763], [30.591, 18.501, 24.763]]}, "work_of_adhesion_is_capped": "The calculated work to part is larger than the metal's own work of cohesion, so the work of adhesion is the latter. The work to part is the interface's, and a margin of under about 0.1 J/m² doesn't settle which would break first.", "notes_on_the_results": {"warnings": ["To fit the cell, the film's area is reduced by over 5%. The metal's surface energy is that strained film's. The comparison with measurements used unstrained ones, so it doesn't test this one.", "The work to part, the contact angle and any cap on the work of adhesion are the strained film's too. A thick film or a drop would shed the strain, and its values would need a less strained cell."]}, "run_times": ["search of a film's placings with PET-MAD (138 atoms): 67 s on 16 vCPUs (AMD EPYC).", "r²SCAN+rVV10 relaxation of a slab, 5 runs (42 to 138 atoms): 67 to 525 s each on 16 vCPUs (AMD EPYC, Intel Xeon).", "r²SCAN+rVV10 relaxation of a metal's crystal and slab, 2 runs (2 to 8 atoms): 14 to 25 s each on 16 vCPUs (AMD EPYC)."]}